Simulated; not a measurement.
{"material": "amorphous In₃₉Sn₃₉Ga₂₂ oxide", "nominal_atomic_percent": {"Ga": 8.16, "In": 14.47, "O": 62.89, "Sn": 14.47}, "how_its_cells_were_made": "The learned potential PET-MAD-S 1.6 cooled 6 melts of about 97 atoms (starting temperature 3600 to 4200 K) at 79 to 91 K/ps, with its pressure corrected to DFT's, to 45% of their starting temperature, and then to 300 K in a few ps. VASP, in r²SCAN+rVV10 without spin, then relaxed each glass's atoms and volume at 0 K. Springs kept the hot anions from pairing. So fast a quench leaves more disorder than a real glass has, and the composition may really crystallise or unmix.", "cells": 6, "density": {"method": "The volume that VASP's r²SCAN+rVV10 gave after the learned potential's quench.", "known_error": "It was 4% from the measured density (root mean square) in 45 oxide glasses and dense films.", "g_per_cm3": 6.47}, "thermal_conductivity": {"method": "Calculated by the harmonic theory of Allen and Feldman, in r²SCAN+rVV10 without spin, by our plane-wave PAW DFT code. That relaxed each cell's atoms again at its volume, to 0.003 eV/Å, and found its force constants by perturbation theory, at 500 eV and Γ. They were interpolated to 4×4×4 wavevectors, with the long-ranged forces of the Born charges. A mode's diffusivity sums its couplings to the others by the heat flux, and we gave that sum's delta function a Gaussian's standard deviation of 1.1 meV, which is four spacings of the lower half of the modes. The modes have Bose–Einstein statistics, and the structure is frozen at every temperature. Anharmonicity, the long free paths of sound waves, any electrons' heat and a film's interfaces are left out.", "known_error": "It usually reads low, and it failed its check on films. For about 55 bulk oxide glasses at room temperature, it gave a median 0.8 of the measured value, and 0.65 to 1.1 for eight in ten. About a quarter of those were measured as diffusivities, which we multiplied by our own heat capacities. For 19 oxide and nitride films the median was 0.8 too, but that range was 0.5 to 1.6, and it predicted the changes between one laboratory's films no better than assuming none. In–Zn and In–Ga–Zn oxides read 0.45 to 0.75, and no oxide of Hf or Zr could be checked. Other temperatures are nearly unchecked, and the cold values can be much lower still, as Si₃N₄'s was at 100 K.", "numerical_tests": "In tests on three to fourteen oxide cells each, other k-points, a higher cutoff or HSE06 moved the value at 300 K by under 2%. Twice the atoms moved Al₂O₃'s by 2%, and SiO₂'s by −1 ± 8%. VASP's force constants, with our own sum, agreed within 3% in two cells.", "cautions": ["Some of these results are doubtful; see the notes after them."], "at_300_k_w_per_m_k": 0.808, "its_standard_error_over_the_cells": 0.004, "by_cell_at_300_k_w_per_m_k": {"1": 0.814, "2": 0.817, "3": 0.802, "4": 0.809, "5": 0.814, "6": 0.794}, "thermal_diffusivity_at_300_k_mm2_per_s": 0.324, "by_temperature_w_per_m_k": {"100 K": 0.451, "150 K": 0.594, "200 K": 0.692, "250 K": 0.76, "300 K": 0.808, "400 K": 0.867, "500 K": 0.899, "600 K": 0.918}, "notes_on_the_results": {"cautions": ["In cells 2 and 5, some interpolated modes away from Γ are imaginary, and are left out."]}}, "minimum_thermal_conductivity": {"method": "Cahill and Pohl's formula, for comparison, with the speeds of sound from Voigt's averages of VASP's r²SCAN+rVV10 elastic constants. For those a learned potential proposed how the ions follow a strain.", "known_error": "For about 75 oxides and nitrides, the value at 300 K was a median 1.0 times the measured one, and 0.7 to 1.6 for eight in ten. Such cells' Young's moduli average about a fifth under the measured ones, so the speeds are probably a tenth low.", "longitudinal_and_transverse_speeds_km_per_s": [5.17, 2.56], "at_300_k_w_per_m_k": 0.94, "at_high_temperature_w_per_m_k": 1.1}, "thermodynamics": {"method": "Our harmonic sums over the same r²SCAN+rVV10 modes of our DFT code, at constant volume.", "known_error": "They weren't checked against measurements. They leave out anharmonicity, expansion, the glass transition and the configurational entropy.", "heat_capacity_j_per_g_k": {"100 K": 0.166, "150 K": 0.245, "200 K": 0.306, "250 K": 0.352, "300 K": 0.385, "400 K": 0.428, "500 K": 0.452, "600 K": 0.466}, "vibrational_entropy_at_300_k_j_per_k_and_mole_of_atoms": 20.6, "zero_point_energy_mev_per_atom": 66.2}, "vibrations": {"method": "Our sums over the same harmonic r²SCAN+rVV10 modes and Allen–Feldman diffusivities of our DFT code, with the cells pooled. A participation ratio is 1 where all atoms share a mode's energy equally.", "known_error": "They weren't checked against measurements. In four cells of various glasses, VASP's wavenumbers agreed within about 5 cm⁻¹ (root mean square). So small a cell describes the lowest band poorly, and overstates a localised mode's participation ratio.", "columns": ["per cent of the modes", "their mean diffusivity in mm²/s", "per cent of the conductivity at 300 K", "their mean participation ratio at Γ", "per cent of the infrared intensity at Γ, by the Born charges of every cell"], "by_wavenumber_per_cm": {"0 to 50": [1.7, 0.998, 6.9, 0.17, 0.3], "50 to 100": [7.9, 0.52, 16.4, 0.27, 1.2], "100 to 150": [10.8, 0.426, 18.0, 0.31, 2.0], "150 to 200": [9.7, 0.382, 14.1, 0.38, 4.1], "200 to 250": [9.4, 0.31, 10.6, 0.39, 7.1], "250 to 300": [7.9, 0.253, 7.0, 0.39, 7.2], "300 to 350": [6.5, 0.215, 4.6, 0.33, 9.0], "350 to 400": [5.5, 0.2, 3.4, 0.25, 8.9], "400 to 450": [5.9, 0.215, 3.6, 0.25, 12.0], "450 to 500": [6.1, 0.249, 4.0, 0.26, 14.2], "500 to 550": [6.3, 0.242, 3.7, 0.25, 10.7], "550 to 600": [5.9, 0.232, 3.1, 0.24, 7.0], "600 to 650": [5.0, 0.205, 2.0, 0.22, 6.9], "650 to 700": [4.7, 0.193, 1.6, 0.16, 4.3], "700 to 750": [3.7, 0.106, 0.6, 0.11, 2.9], "750 to 800": [2.5, 0.048, 0.2, 0.05, 1.8], "800 to 850": [0.5, 0.015, 0.0, 0.02, 0.4], "850 to 900": [0.1, 0.0, 0.0, 0.03, 0.0]}}, "dielectric_response": {"method": "Perturbation theory in r²SCAN+rVV10 by our DFT code, on a shifted 2×2×2 mesh, with the ions' part from the harmonic modes at Γ. One soft mode can dominate that part in a cell, so these are medians over every cell.", "known_error": "These weren't themselves checked against measurements. In 356 oxide cells both constants were a median 2% above those of a method in VASP, whose static constant erred by about 25% against measured oxides. That one was 1.6 to 1.8 times too high for five of nine films with much La or Zr, and only 0.4 to 0.6 of the four highest measured constants, those of Nb₂O₅, SrTa₂O₆, LaLuO₃ and a bismuth borate.", "electronic_dielectric_constant": 4.24, "static_dielectric_constant": 15.8, "mean_born_charges_e": {"Ga": 3.05, "In": 3.33, "O": -2.09, "Sn": 4.05}}, "run_times": ["r²SCAN+rVV10 relaxation, perturbation theory with a field and Allen–Feldman sums in our DFT code, 6 runs (97 atoms): 498 to 637 s each on 16 vCPUs (AMD EPYC)."]}